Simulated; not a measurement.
{"formula": "In3GaO6", "space_group": "Ia-3", "property": "Seebeck coefficient against doping and temperature", "of": {"carriers": "holes"}, "method": {"name": "Boltzmann equation at a constant relaxation time, on HSE06's bands with spin–orbit coupling, as our own script fitted them to its levels and r²SCAN's", "program": "The DFT code and BoltzTraP2 26.3.1"}, "notes": ["BoltzTraP2 interpolated the bands from 54 k-points that symmetry leaves distinct, and misses further points near the edges by about 3 meV.", "Each mass is that of one parabolic band with as many holes and the same conductivity or Seebeck coefficient.", "While one sign of carrier conducts, the coefficient depends on how the relaxation time changes with energy, and not on its length. The second set of values has scattering in proportion to the density of states, which in doped crystals missed measurements by more, nearly always falling short, and sometimes had the wrong sign.", "Doping only moves the Fermi level in the static crystal's bands, which is crude at 10²¹ per cm³. Phonon drag and polarons are left out, and whether the crystal can be so doped or so heated isn't calculated.", "The remaining notes are on the crystal's structure and ground state.", "The gap of an oxide of Zn, Cd, In or tetravalent Sn in r²SCAN is often half the real one."], "caution": "Some of these results are doubtful; see the notes after them.", "structure": {"cell": {"a": 9.935}, "sites": [["In", "24d", 0.2864, 0, 0.25], ["Ga", "8a", 0, 0, 0], ["O", "48e", 0.0868, 0.1331, 0.6291]], "relaxed_in": "r²SCAN", "starting_structure": "an ordered model of a disordered alloy, made by putting other elements into a structure from the Materials Project or the Crystallography Open Database and relaxing it with the learned potential PET-OMat"}, "values": {"net_doping_per_cm3": [1e+18, 1e+19, 1e+20, 1e+21], "seebeck_coefficient_microvolt_per_K": {"300 K": [768, 570, 372, 177], "600 K": [832, 634, 435, 238], "900 K": [866, 668, 470, 271]}, "seebeck_coefficient_with_scattering_by_density_of_states_microvolt_per_K": {"300 K": [726, 528, 331, 138], "600 K": [802, 604, 405, 209], "900 K": [849, 650, 452, 256]}, "conductivity_over_relaxation_time_1e18_per_ohm_m_s": {"300 K": [0.0063, 0.063, 0.62, 5.7], "600 K": [0.0039, 0.039, 0.38, 3.6], "900 K": [0.0028, 0.028, 0.28, 2.6]}, "fermi_level_below_the_valence_band_top_eV": {"300 K": [-0.18, -0.12, -0.06, 0.01], "600 K": [-0.41, -0.29, -0.17, -0.05], "900 K": [-0.66, -0.48, -0.3, -0.12]}, "conductivity_mass_in_electron_masses": {"300 K": [4.5, 4.5, 4.5, 5.0], "600 K": [7.3, 7.3, 7.3, 7.8], "900 K": [10, 10, 10, 11]}, "seebeck_mass_in_electron_masses": {"300 K": [8.4, 8.4, 8.4, 7.8], "600 K": [6.9, 6.9, 6.9, 6.6], "900 K": [6.0, 6.0, 6.0, 5.8]}, "highest_power_factor_over_relaxation_time_1e10_W_per_m_K2_s": {"300 K": 18, "600 K": 20, "900 K": 19}, "doping_at_that_power_factor_per_cm3": {"300 K": 9e+20, "600 K": 1e+21, "900 K": 1e+21}, "seebeck_coefficient_at_that_power_factor_microvolt_per_K": {"300 K": 183, "600 K": 238, "900 K": 271}, "gap_of_these_bands_eV": 2.75}, "ground_state": {"method": "r²SCAN", "program": "dft", "energy_above_hull_meV_per_atom": 39, "magnetic_order": "none"}, "notes_on_the_results": {"notes": ["The bands are r²SCAN's, corrected by a fit to HSE06's own levels at 33 k-points. Near the edges the fit misses a point that is left out of it by about 1 meV, on average.", "The bands have a gap of 2.75 eV, against a gap of 1.78 eV in r²SCAN with spin–orbit coupling.", "Within 0.3 eV of their top, the valence bands have maxima at a point near k = (0.33, 0, 0) (6 valleys), at H (one valley, 0.01 eV lower), at a point near k = (0.28, 0, 0.18) (one valley, 0.03 eV lower), at a point near k = (0.3, 0.3, 0.3) (8 valleys, 0.15 eV lower) and further off at other points. Here k is in the reciprocal axes of the conventional cell. Valleys with a barrier of under 15 meV between them count as one.", "The highest power factor is sought among the dopings of 10¹⁷ to 10²¹ per cm³ that give the coefficient the carriers' own sign, and leave the Fermi level within 0.5 eV of the gap. At 600 and 900 K it is still rising at one of those limits.", "The remaining notes are on the crystal's structure and ground state.", "Another structure of this formula, one from Alexandria in space group R-3, lies 19 meV per atom below the crystal."], "on_the_method": {"known_error": "In our only tests with gaps over 1 eV in r²SCAN, on three oxides and TiCoSb, whose gaps reach 2.2 eV, it fell short of all 14 measured coefficients, typically by a third."}}, "run_times": {"this_property": ["r²SCAN+SOC single point with band energies, 6 runs (40 atoms, 3×3×3 k-mesh): from 18 s (bands at 4 k-points) to 47 s (bands at 26 k-points) on 16 vCPUs, summing to 3.1 min.", "Gaussian-process model of a hybrid's correction to the bands, 3 runs: 1 to 2 s each on 4 vCPUs (AMD EPYC), summing to 4 s.", "HSE06+SOC single point with band energies, 5 runs (40 atoms, 2×2×2 k-mesh, bands at 6 k-points, light settings): 2.1 to 4.2 min each on 32 vCPUs (AMD EPYC), summing to 15 min.", "BoltzTraP2, band interpolation and Boltzmann transport (40 atoms, 25 bands, 54 irreducible k-points): 7 s on 4 vCPUs (AMD EPYC).", "BoltzTraP2, band interpolation and search for valleys (40 atoms, 25 bands, 54 irreducible k-points): 3 s on 4 vCPUs (AMD EPYC).", "Together these used 9.0 vCPU-hours."]}}